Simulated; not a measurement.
{"what": "the O 1s, Zr 3d and Hf 4f XPS lines at a defect", "defect": "interstitial H", "place": "4.8 Å into the amorphous Hf₀.₅Zr₀.₅O₂ from interface 2, the first interface of SiO₂ with Hf₀.₅Zr₀.₅O₂", "stack": "Hf₀.₅Zr₀.₅O₂/SiO₂ on Si(001)", "series": ["XPS lines: interstitial H in a stack of Hf₀.₅Zr₀.₅O₂/SiO₂ on Si(001), by its depth at interface 3, the second interface of SiO₂ with Hf₀.₅Zr₀.₅O₂"], "model": "The clean cell has 289 atoms and is 10.9 × 10.9 Å in the plane. It repeats 16 Å of Si, 6 Å of amorphous SiO₂, 10 Å of amorphous Hf₀.₅Zr₀.₅O₂ and 6 Å of amorphous SiO₂, with no vacuum. The cell is a periodic stack of 16 Å of Si(001), at its own r²SCAN lattice in the plane, and 10 Å of amorphous Hf₀.₅Zr₀.₅O₂, of about 7.5 g/cm³, with 6 Å of amorphous SiO₂ between them on each side. The channel's two faces have 24 Si–O and 4 Si–H bonds, and 2 Si–Si between their own atoms. The film has just enough oxygen to close every shell. The learned potentials NEP89 and PET-MAD melted the film and cooled it over about 160 ps, with restraints that kept the faces' chosen bonds, the layers and a small dipole, and kept it from crystallising. It was chosen from several such quenches for a clean gap and a weak field in the channel, in r²SCAN, as HfO₂/SiO₂ on Si(001), whose elements were then changed. r²SCAN made and undid 12 defects in it, to let it settle, and relaxed its atoms and its period. A real interface has many local structures, and this is only one model.", "method": "XPS binding energies by ΔSCF in VASP 6.6.1, with plane waves to 420 eV and PAW potentials, in the screened hybrid HSE06, the meta-GGA r²SCAN and the GGA PBEsol, each self-consistent. A binding energy is the total energy with one core electron taken from one atom, less the ground state's, with the atoms held. The valence electrons relax about the hole. The hole is spherical and has no spin, and the other core electrons are frozen, so there are no multiplets, spin–orbit splittings, satellites or widths. The structures were relaxed beforehand in our DFT code's HSE06. The runs have the one k-point (¼, ¼, ¼). The electron leaves the cell, and the hole's periodic images are removed by this study's own solution of Komsa and Pasquarello's model, with the layers' calculated optical permittivities. That leaves a lone hole at its nearest interface, with the thick layer on each side going on for ever, and with any layer of under 8.5 Å between them as it is. No layer has free carriers. The defect has the lowest form that a search found near its site, from starts that were built by rule or proposed by learned potentials. It's named as it was built, and its bonds show what it became. Only a few of the added and near atoms have a hole. Most near ones were picked for a bond to an added atom or for the largest change of their potential in our DFT code, so they aren't typical. Each charge has the spin that a search for lower electronic states found in our DFT code, and keeps it with the hole. Of the charges that stayed at the defect, those given are up to three that HSE06 has lowest as the Fermi level crosses the gap of Si, with the one at its top, and the neutral one of a bare O vacancy. None under −4 was tried, and those over +4 only for some impurities and added protons. The defect's own images are removed by that model too, with static permittivities, and its cell is lined up with the clean stack at the far atoms. The PAW files are H, Hf_sv_GW, O, Si_GW and Zr_sv. VASP's warning from BRMIX comes once, as a charged cell's run starts from neutral atoms' densities, and is harmless there. Where mixing didn't settle, a run went on by direct minimisation, and any error from FEXCP is that first try's.", "known_errors": "Against measurements, this study's HSE06 values (r²SCAN's at metals) were off on average by 0.32 eV (28.4%) in 55 shifts of atoms at interfaces or defects (with the right sign in 50 of the 51 of 0.3 eV or more), 0.33 eV (12.1%) in 16 shifts between layers (with the right sign in 16 of the 16 of 0.3 eV or more) and 0.42 eV (42% of a typical shift of 1 eV) in 38 lines counted from another element's or from a metal's Fermi level. Our marks are 25% with nine right signs in ten for each of the first two groups, and 0.5 eV for the third. By those, the first misses. Without GeO₂'s values, whose miss led us to change Ge's PAW file, the first group was 0.29 eV (26.6%) off, and the first misses. 49 more measured values have no calculated one. A measured peak's assignment to a bonding is itself often inferred, and some were measured on another shell, as Ga's and Ge's 3d. Of the shifts in the first two groups, O's 12 were 0.50 eV (32.1%) off. As a test of the frozen core, HSE06's shifts between gas molecules were set against all-electron ΔSCF in PySCF: O 1s was, on average over 15 shifts, 0.02 eV (1%) off; Zr 3d was, in one shift, 0.09 eV (4%) too large; Hf 4f was, on average over 3 shifts, 0.29 eV (21%) too large. In r²SCAN, a cell of twice the area moved six shifts in three clean stacks by up to 0.04 eV (4% of a shift of 1 eV), and a 4 × 4 mesh of k-points by up to 0.01. A shift between two layers includes this model's interface dipole. Its error can only be judged from the band offsets, which have the functional's own error too. In our DFT code's HSE06 its barrier for holes from Si into amorphous SiO₂, as a mean over its interfaces, is 0.60 eV (13%) under the median of 4 laboratories' measurements. Over this study's defects the size checks average 0.02, 0.03 and 0.07 eV at charges 0, ±1 and ±2 (about 9, 3 and 6% of the initial-state changes), though far-reaching forms have none. At ±3 and ±4, where few have one, the correction for the defect's images averages 0.4 eV (25%). No higher charge has one, so those are the least sure. ", "notes": ["A hole and its periodic images can pull an empty level under the filled ones, and the lowest state then has electrons in that level, which sudden photoemission need not put there. Where that happened or was likely, or the run didn't settle, the value is instead that of the state which direct minimisation reaches from the ground state's orbitals, with no empty bands, of which VASP warns. That is so in HSE06, r²SCAN and PBEsol for Hf150 in the clean stack, Hf141 in the clean stack, Hf122 in the clean stack, Zr174 in the clean stack, Zr283 in the clean stack, Zr136 in the clean stack, O270 in the clean stack, Hf204 in the clean stack, O142 in charge +1, Zr283 in charge +1, Hf204 in charge +1, Zr283 in charge −1 and Hf204 in charge −1, and in r²SCAN and PBEsol for O196 in the clean stack and O142 in the clean stack."], "conventions": "A shift is positive where the binding energy is higher, and counts from a layer's mean line in the clean stack: O 1s from that of the amorphous SiO₂ between interfaces 1 and 2 and Zr 3d and Hf 4f from that of the amorphous Hf₀.₅Zr₀.₅O₂. A mean line is that of the layer's regular inner atoms, with their mean initial state and the mean screening of up to three of them. A shift's initial-state part is that of the core's Kohn–Sham level in the ground state, and its final-state part is the rest, which comes from how the hole is screened. Each binding energy is calculated as a difference from the same line in a gas, and put on an absolute scale by the measured O 1s at 539.9 eV in H₂O (as given in Huang, J. Chem. Theory Comput., 20, 7990, 2024). A shift uses no measured value. The valence edge of Si is its bulk's, at the layer's middle in the clean stack, in each functional's own bands, and a crystal's includes spin–orbit coupling. Its distance from this cell's last filled level is our DFT code's, with r²SCAN's for PBEsol. A measurement from the Fermi level is higher by that level's height over the edge. An IAO charge is an atom's charge in our DFT code's intrinsic atomic orbitals, in HSE06, without the hole. Atoms keep their numbers in the clean stack. A depth counts from the plane that divides two layers, which an interface's own atoms can lie on either side of. Interface 1 is the upper (001) face of Si under SiO₂. Interface 2 is the first interface of SiO₂ with Hf₀.₅Zr₀.₅O₂. Interface 3 is the second interface of SiO₂ with Hf₀.₅Zr₀.₅O₂. Interface 4 is the lower (001) face of Si under SiO₂. Added atoms follow the last. A change is an atom's binding energy with the defect, less its own in the clean stack. Places in Å count from the defect's centre, with z across the layers. In the model of the images the defect is three Gaussian charges of either sign, at that centre and 4 Å above and below it, which add up to its own and are fitted to the far atoms' levels. A size check is what a cell of twice the area, relaxed again, would add to a line's initial-state part, going by the potential at that atom in our DFT code's HSE06. The values don't include it.", "mean_lines_of_the_clean_stack": [{"line": "O 1s", "layer": "amorphous SiO₂ between interfaces 1 and 2", "inner_atoms": 14, "of_which_a_hole_counts_in_the_mean": 3, "shift_eV": "the zero", "O 1s binding energy from the valence edge of Si, eV": {"HSE06": 531.98, "r²SCAN": 532.29, "PBEsol": 532.45}, "standard_deviation_of_their_initial_state_shifts_in_PBEsol_eV": 0.16, "slope_of_the_layer's_initial_state_shifts_along_z_in_PBEsol_eV_per_nm": -0.39, "part of the line that is screening by the other layers, in the continuum model, eV": -0.53}, {"line": "Hf 4f", "layer": "amorphous Hf₀.₅Zr₀.₅O₂", "inner_atoms": 7, "of_which_a_hole_counts_in_the_mean": 3, "shift_eV": "the zero", "Hf 4f binding energy from the valence edge of Si, less that of gaseous HfF₄ from the vacuum, eV": {"HSE06": -8.46, "r²SCAN": -8.16, "PBEsol": -8.05}, "standard_deviation_of_their_initial_state_shifts_in_PBEsol_eV": 0.22, "slope_of_the_layer's_initial_state_shifts_along_z_in_PBEsol_eV_per_nm": 0.14, "part of the line that is screening by the other layers, in the continuum model, eV": 0.01}, {"line": "Zr 3d", "layer": "amorphous Hf₀.₅Zr₀.₅O₂", "inner_atoms": 8, "of_which_a_hole_counts_in_the_mean": 3, "shift_eV": "the zero", "Zr 3d binding energy from the valence edge of Si, less that of gaseous ZrF₄ from the vacuum, eV": {"HSE06": -8.63, "r²SCAN": -8.32, "PBEsol": -8.22}, "standard_deviation_of_their_initial_state_shifts_in_PBEsol_eV": 0.2, "slope_of_the_layer's_initial_state_shifts_along_z_in_PBEsol_eV_per_nm": 0.14, "part of the line that is screening by the other layers, in the continuum model, eV": 0.01}, {"line": "O 1s", "layer": "amorphous Hf₀.₅Zr₀.₅O₂", "inner_atoms": 27, "of_which_a_hole_counts_in_the_mean": 3, "shift_eV": {"HSE06": -1.46, "r²SCAN": -1.52, "PBEsol": -1.44}, "O 1s binding energy from the valence edge of Si, eV": {"HSE06": 530.52, "r²SCAN": 530.77, "PBEsol": 531.01}, "standard_deviation_of_their_initial_state_shifts_in_PBEsol_eV": 0.22, "slope_of_the_layer's_initial_state_shifts_along_z_in_PBEsol_eV_per_nm": 0.14, "part of the line that is screening by the other layers, in the continuum model, eV": 0.01}, {"line": "O 1s", "layer": "amorphous SiO₂ between interfaces 3 and 4", "inner_atoms": 16, "of_which_a_hole_counts_in_the_mean": 3, "shift_eV": {"HSE06": 0.0, "r²SCAN": -0.01, "PBEsol": -0.03}, "O 1s binding energy from the valence edge of Si, eV": {"HSE06": 531.97, "r²SCAN": 532.28, "PBEsol": 532.43}, "standard_deviation_of_their_initial_state_shifts_in_PBEsol_eV": 0.32, "slope_of_the_layer's_initial_state_shifts_along_z_in_PBEsol_eV_per_nm": -0.11, "part of the line that is screening by the other layers, in the continuum model, eV": -0.56}], "the_same_atoms_in_the_clean_stack": [{"atom": "O142", "place": "4.4 Å into the amorphous Hf₀.₅Zr₀.₅O₂ from interface 2", "bonds_angstrom": {"Zr168": 2.081, "Hf123": 2.118, "Hf255": 2.162}, "bond_angles_degrees": [107, 108, 144], "iao_charge": -0.79, "O 1s shift, eV": {"HSE06": -1.73, "r²SCAN": -1.77, "PBEsol": -1.69}, "parts_of_PBEsol's_shift_eV": {"initial_state": -0.24, "final_state": -1.45}}, {"atom": "Zr283", "place": "4.9 Å into the amorphous Hf₀.₅Zr₀.₅O₂ from interface 2", "bonds_angstrom": {"O149": 1.967, "O128": 2.034, "O273": 2.104, "O227": 2.141, "O279": 2.177, "O212": 2.214}, "iao_charge": 1.6, "Zr 3d shift, eV": {"HSE06": -0.04, "r²SCAN": -0.04, "PBEsol": -0.03}, "parts_of_PBEsol's_shift_eV": {"initial_state": 0.0, "final_state": -0.03}}, {"atom": "Hf204", "place": "2.8 Å into the amorphous Hf₀.₅Zr₀.₅O₂ from interface 3", "bonds_angstrom": {"O240": 1.893, "O219": 2.035, "O193": 2.038, "O288": 2.085, "O137": 2.175}, "iao_charge": 1.59, "Hf 4f shift, eV": {"HSE06": 0.03, "r²SCAN": 0.01, "PBEsol": 0.02}, "parts_of_PBEsol's_shift_eV": {"initial_state": -0.12, "final_state": 0.14}}], "with_the_defect": [{"charge": "+1", "net_spin_moment_mu_B": 0, "Fermi levels at which our DFT code's HSE06 has it lowest of the charges that stayed at the defect, in eV over the valence edge of Si where that layer comes nearest, in a gap of 1.13 eV": [0.0, 0.25], "place": "4.9 Å into the amorphous Hf₀.₅Zr₀.₅O₂ from interface 2", "new_bonds_angstrom": {"O142–H290": 0.98}, "atoms_with_a_hole": [{"atom": "O142", "which": "bonded to the added H", "place": "4.4 Å into the amorphous Hf₀.₅Zr₀.₅O₂ from interface 2", "bonds_angstrom": {"H290": 0.979, "Zr168": 2.248, "Hf123": 2.27, "Hf255": 2.272}, "iao_charge": -0.77, "O 1s shift, eV": {"HSE06": 0.62, "r²SCAN": 0.5, "PBEsol": 0.4}, "parts_of_PBEsol's_shift_eV": {"initial_state": 1.1, "final_state": -0.7}, "change_eV": {"HSE06": 2.36, "r²SCAN": 2.27, "PBEsol": 2.08}, "parts_of_PBEsol's_change_eV": {"initial_state": 1.35, "final_state": 0.73}, "size_check_eV": -0.01}, {"atom": "Zr283", "which": "4.4 Å from the defect's centre", "place": "4.9 Å into the amorphous Hf₀.₅Zr₀.₅O₂ from interface 2", "bonds_angstrom": {"O149": 1.975, "O128": 2.038, "O273": 2.085, "O227": 2.139, "O279": 2.186, "O212": 2.205}, "iao_charge": 1.6, "Zr 3d shift, eV": {"HSE06": 0.1, "r²SCAN": 0.08, "PBEsol": 0.08}, "parts_of_PBEsol's_shift_eV": {"initial_state": 0.13, "final_state": -0.05}, "change_eV": {"HSE06": 0.14, "r²SCAN": 0.12, "PBEsol": 0.11}, "parts_of_PBEsol's_change_eV": {"initial_state": 0.13, "final_state": -0.02}, "size_check_eV": 0.01}, {"atom": "Hf204", "which": "2.9 Å from the defect's centre", "place": "2.8 Å into the amorphous Hf₀.₅Zr₀.₅O₂ from interface 3", "bonds_angstrom": {"O240": 1.887, "O219": 2.01, "O193": 2.061, "O288": 2.112, "O137": 2.171}, "iao_charge": 1.58, "Hf 4f shift, eV": {"HSE06": 0.23, "r²SCAN": 0.19, "PBEsol": 0.18}, "parts_of_PBEsol's_shift_eV": {"initial_state": 0.05, "final_state": 0.13}, "change_eV": {"HSE06": 0.2, "r²SCAN": 0.18, "PBEsol": 0.16}, "parts_of_PBEsol's_change_eV": {"initial_state": 0.17, "final_state": -0.01}, "size_check_eV": -0.03}], "near_atoms_angstrom": {"H290": [0.0, 0.0, 0.0], "O142": [0.49, -0.74, -0.42], "O193": [0.46, 1.6, 0.74], "O288": [-0.8, -0.79, 2.01], "Hf123": [2.4, 0.42, 0.0], "O238": [-2.27, -1.14, -0.34], "Hf255": [-1.09, -1.33, -1.93], "Zr168": [0.46, -2.35, 1.14], "O277": [-0.19, 0.37, -2.78], "O247": [2.02, -1.02, 1.68], "Hf204": [-0.24, 1.15, 2.62], "O128": [-2.33, 1.55, -0.83], "O196": [-0.43, -3.15, -0.86], "O265": [2.65, 0.2, -2.02], "O125": [0.23, 2.95, -1.95], "Zr174": [0.8, 3.44, -0.08], "Zr136": [-2.67, -1.71, 1.68], "Zr283": [-2.98, 3.25, 0.09]}, "PBEsol's initial-state changes of the near atoms' lines, with no hole, eV": {"O142 1s": 1.35, "O193 1s": 0.34, "O288 1s": 0.24, "Hf123 4f": 0.24, "O238 1s": 0.18, "Hf255 4f": 0.23, "Zr168 3d": 0.37, "O277 1s": 0.17, "O247 1s": 0.11, "Hf204 4f": 0.17, "O128 1s": 0.15, "O196 1s": 0.21, "O265 1s": 0.24, "O125 1s": 0.18, "Zr174 3d": 0.27, "Zr136 3d": 0.13}}, {"charge": "−1", "net_spin_moment_mu_B": 0, "Fermi levels at which our DFT code's HSE06 has it lowest of the charges that stayed at the defect, in eV over the valence edge of Si where that layer comes nearest, in a gap of 1.13 eV": [0.25, 1.13], "place": "4.7 Å into the amorphous Hf₀.₅Zr₀.₅O₂ from interface 3", "new_bonds_angstrom": {"Zr174–H290": 2.07, "Hf204–H290": 2.35, "Zr283–H290": 2.05}, "broken_bonds_angstrom": {"Zr174–O279": 2.96, "Hf239–O273": 2.87}, "atoms_with_a_hole": [{"atom": "O142", "which": "4.1 Å from the defect's centre", "place": "4.3 Å into the amorphous Hf₀.₅Zr₀.₅O₂ from interface 2", "bonds_angstrom": {"Zr168": 2.066, "Hf123": 2.171, "Hf255": 2.187}, "bond_angles_degrees": [106, 107, 147], "iao_charge": -0.8, "O 1s shift, eV": {"HSE06": -1.94, "r²SCAN": -1.98, "PBEsol": -1.88}, "parts_of_PBEsol's_shift_eV": {"initial_state": -0.41, "final_state": -1.47}, "change_eV": {"HSE06": -0.21, "r²SCAN": -0.2, "PBEsol": -0.19}, "parts_of_PBEsol's_change_eV": {"initial_state": -0.16, "final_state": -0.03}, "size_check_eV": 0.04}, {"atom": "Zr283", "which": "bonded to the added H", "place": "5.0 Å into the amorphous Hf₀.₅Zr₀.₅O₂ from interface 2", "bonds_angstrom": {"O149": 2.033, "O273": 2.044, "H290": 2.05, "O128": 2.076, "O227": 2.155, "O212": 2.234, "O279": 2.278}, "iao_charge": 1.54, "Zr 3d shift, eV": {"HSE06": -0.52, "r²SCAN": -0.47, "PBEsol": -0.44}, "parts_of_PBEsol's_shift_eV": {"initial_state": -0.33, "final_state": -0.11}, "change_eV": {"HSE06": -0.49, "r²SCAN": -0.43, "PBEsol": -0.41}, "parts_of_PBEsol's_change_eV": {"initial_state": -0.33, "final_state": -0.08}, "size_check_eV": 0.0}, {"atom": "Hf204", "which": "bonded to the added H", "place": "2.9 Å into the amorphous Hf₀.₅Zr₀.₅O₂ from interface 3", "bonds_angstrom": {"O240": 1.908, "O193": 2.029, "O288": 2.067, "O219": 2.086, "O137": 2.207, "H290": 2.353}, "iao_charge": 1.58, "Hf 4f shift, eV": {"HSE06": -0.17, "r²SCAN": -0.17, "PBEsol": -0.16}, "parts_of_PBEsol's_shift_eV": {"initial_state": -0.25, "final_state": 0.09}, "change_eV": {"HSE06": -0.2, "r²SCAN": -0.18, "PBEsol": -0.18}, "parts_of_PBEsol's_change_eV": {"initial_state": -0.13, "final_state": -0.05}, "size_check_eV": 0.03}], "near_atoms_angstrom": {"H290": [0.0, 0.0, 0.0], "Zr283": [-1.9, 0.57, -0.5], "Zr174": [1.8, 0.67, -0.75], "O193": [1.86, -1.17, 0.17], "Hf204": [0.67, -1.36, 1.8], "O128": [-1.4, -1.17, -1.52], "O279": [-0.54, 2.34, -0.05], "O137": [0.38, 0.78, 2.25], "O227": [-2.25, -0.15, 1.5], "O273": [-1.18, 1.26, -2.28], "O125": [1.28, 0.27, -2.64], "O172": [2.18, 2.17, 0.59], "Zr148": [0.51, 2.97, 1.67], "Zr208": [-0.6, -0.62, -3.33], "Hf126": [-1.42, 0.6, 3.11], "O288": [0.14, -3.29, 1.29], "O219": [-0.59, -1.28, 3.46], "O142": [1.68, -3.58, -1.22]}, "PBEsol's initial-state changes of the near atoms' lines, with no hole, eV": {"Zr283 3d": -0.33, "Zr174 3d": -0.29, "O193 1s": -0.46, "Hf204 4f": -0.13, "O128 1s": -0.26, "O279 1s": -0.56, "O137 1s": -0.18, "O227 1s": -0.16, "O273 1s": -0.17, "O125 1s": -0.12, "O172 1s": -0.2, "Zr148 3d": -0.19, "Zr208 3d": -0.12, "Hf126 4f": -0.26, "O288 1s": -0.25, "O219 1s": -0.31}}], "agreement_of_the_functionals_on_the_changes": {"margin": 0.1, "all methods": {"on_each_atom's_sign": {"agree": 6, "disagree": 0}, "on_each_pair's_order": {"agree": 13, "disagree": 0, "too_close_to_tell": 2}}, "r²SCAN against HSE06": {"on_each_atom's_sign": {"agree": 6, "disagree": 0}, "on_each_pair's_order": {"agree": 13, "disagree": 0, "too_close_to_tell": 2}, "mean_difference": -0.00667, "mean_absolute_difference_as_percent_of_the_mean_size": 6.1, "mean_absolute_difference_in_changes_between_atoms_as_percent_of_their_mean_size": 5.7}, "PBEsol against HSE06": {"on_each_atom's_sign": {"agree": 6, "disagree": 0}, "on_each_pair's_order": {"agree": 13, "disagree": 0, "too_close_to_tell": 2}, "mean_difference": -0.0383, "mean_absolute_difference_as_percent_of_the_mean_size": 13.1, "mean_absolute_difference_in_changes_between_atoms_as_percent_of_their_mean_size": 12.8}}, "median minutes for one hole on 32 CPUs, with each functional starting from the last one's orbitals": {"PBEsol": 3.7, "r²SCAN": 7.6, "HSE06": 248.8}, "run_times": ["single points of the ground state in VASP, in PBEsol, then r²SCAN, then HSE06, 3 runs (289 to 290 atoms): 5,373 to 6,890 s each on 32 vCPUs (AMD EPYC).", "single points with a core hole in VASP, in PBEsol, then r²SCAN, then HSE06, 11 runs (289 to 290 atoms): 3,644 to 10,009 s each on 32 vCPUs (AMD EPYC, Intel Xeon).", "single points with a core hole and no empty bands in VASP, from PBEsol's ground state, in PBEsol, then r²SCAN, then HSE06, 13 runs (289 to 290 atoms): 13,271 to 26,585 s each on 32 vCPUs (AMD EPYC, Intel Xeon).", "single points with a core hole and no empty bands in VASP, from PBEsol's ground state, in PBEsol, then r²SCAN, 2 runs (289 atoms): 1,214 to 1,228 s each on 32 vCPUs (AMD EPYC)."]}